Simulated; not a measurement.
{"formula": "ThC", "space_group": "Fm-3m", "property": "relaxed structure and ground state", "method": {"name": "rev-vdW-DF2", "program": "VASP 6.6.1", "in_general": "The crystal is relaxed with density functional theory in VASP, a plane-wave PAW code, using rev-vdW-DF2, a nonlocal van der Waals functional, with spin. DFT starts from a learned potential's guess (PET-MAD or PET-OMat) where that lies near the starting structure, and from the starting structure too where the guess goes far. A few collinear magnetic orders are tried wherever a moment survives, and the relaxation keeps the starting symmetry unless such an order lowers it. All this is at 0 K, for perfectly ordered crystals, without zero-point energy, spin–orbit coupling or a Hubbard U. VASP gives the energies, forces and stresses, and our own optimiser moves the atoms and the cell, with the stress corrected for the finite cutoff."}, "notes": ["Thorium has no stable isotope, so this crystal is radioactive."], "values": {"volume_Å3_per_atom": 18.95, "density_g_per_cm3": 10.69, "formation_energy_eV_per_atom": -0.362, "band_gap_eV": 0.0, "magnetic_order": "none"}, "structure": {"cell": {"a": 5.332}, "sites": [["Th", "4a", 0, 0, 0], ["C", "4b", 0.5, 0.5, 0.5]], "relaxed_in": "rev-vdW-DF2", "starting_structure": "a calculated one from the Materials Project", "before_relaxation": {"space_group": "Fm-3m", "cell": {"a": 5.363}, "sites": [["Th", "4a", 0, 0, 0], ["C", "4b", 0.5, 0.5, 0.5]]}}, "notes_on_the_results": {"notes": ["Relaxed ThC: space group Fm-3m, 2 atoms in the primitive cell, 18.95 Å³ per atom, 10.69 g/cm³", "Neighbours: Th has 6 C at 2.67 Å and 12 Th at 3.77 Å [ThC₆ octahedron]. C has 6 Th at 2.67 Å.", "Formation energy: −0.362 eV per atom, from fcc Th (space group Fm-3m) and graphite (space group P6_3/mmc).", "Magnetism: no moments. No lower state came from starting with parallel spins.", "Band gap (rev-vdW-DF2): none, so it is a metal. The density of states at the Fermi level, averaged over about 0.1 eV, is 0.51 per eV per atom."]}, "run_times": {"this_calculation": ["VASP, rev-vdW-DF2 single point, 3 runs (2 atoms, light settings): from 10 s (1,024 k-points) to 21 s (1,024 k-points, spin-polarised) on 16 vCPUs, summing to 42 s.", "The learned potential PET-OMat, finite-difference Hessian to precondition DFT's relaxation, 2 runs (2 atoms): 8 to 9 s each on 4 vCPUs (AMD EPYC).", "VASP, rev-vdW-DF2 relaxation, 2 runs (2 atoms, 3 steps): 27 s (11×11×11 k-mesh) and 41 s (14×14×14 k-mesh) on 16 vCPUs (AMD EPYC).", "VASP, rev-vdW-DF2 single point with band energies (2 atoms, 11×11×11 k-mesh, bands at 108 k-points): 17 s on 16 vCPUs (AMD EPYC).", "Together these used 35 vCPU-minutes."]}}